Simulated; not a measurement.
{"defect": "Sn in place of Ga", "passivant": "H", "place": "2.6 Å into the amorphous InGaZnO₄ from interface 1, amorphous InGaZnO₄ under amorphous SiO₂", "stack": "amorphous SiO₂ on amorphous InGaZnO₄", "series": ["H beside an impurity on one Ga site of amorphous InGaZnO₄ (at Ga14) in a stack of amorphous SiO₂ on amorphous InGaZnO₄, by the impurity", "H beside Sn on the Ga site of amorphous InGaZnO₄ in a stack of amorphous SiO₂ on amorphous InGaZnO₄, by its depth at interface 1, amorphous InGaZnO₄ under amorphous SiO₂"], "model": "The clean cell has 245 atoms and is 11.0 × 11.0 Å in the plane. It repeats 14 Å of amorphous InGaZnO₄ and 12 Å of amorphous SiO₂, with no vacuum. The periodic stack has 14 Å of amorphous InGaZnO₄ and 12 Å of amorphous SiO₂, with two abrupt interfaces and no hydrogen. Both glasses were melted and quenched together, with walls to keep their cations from mixing, on the learned potential NEP89, and then annealed on the learned potential PET-MAD, while a restraint kept the layers from polarising along the normal. This one was chosen from 8 that r²SCAN relaxed, by their energies, gaps, built-in fields and odd coordinations. r²SCAN aged it by keeping whichever of 644 local disturbances lowered it, and relaxed its atoms and its period at a fixed area. The disorder of so small a cell leaves a built-in field of about 0.6 V/nm in the amorphous SiO₂, in r²SCAN. It is one model of many possible local structures.", "method": "Plane-wave PAW DFT in our DFT code, with waves that fade out about a cutoff of 510 eV and end at 561, the one k-point (¼, ¼, ¼) and 0.01 eV of Gaussian smearing. The meta-GGA r²SCAN and the screened hybrid HSE06 each relaxed all the atoms, at a fixed lattice. The learned potential PET-MAD, which knows no charge, relaxed 48 starts of the bare defect and 84 with the passivant, and proposed their forms. Rough neutral single points, and then the relaxed states' orbitals, suggested which charges could be stable with the Fermi level between about -0.3 and 2.9 eV on HSE06's scale below. No charge past ±4 was tried, nor past ±2 in a cell that differs from the clean one only by an O atom or an added H. r²SCAN relaxed the likeliest forms, and any that were built by rule, with the charge +3, +2, +1, 0 or −1 when bare and +2, +1 or 0 with the passivant. In each charge that the bare defect or the passivated one held, it also relaxed any new form among the lowest two that another learned potential found from those forms and 32 or more distortions. For the bare and the passivated defect that search had two rounds, whose starts and forms are counted together, repeats included. The second had more and other distortions, and handed up to twice as many forms to r²SCAN. HSE06 relaxed the lowest of them, and further starts. Each charge's lowest state was then solved again with a free spin and a search for lower electronic states. A charge counts only if it stays at the defect, and its periodic images are removed by this study's own solution of Komsa and Pasquarello's model for layered dielectrics. The single points are only of the charges that HSE06 holds. So small a cell can't show a shallow level. A layer's band edges are calculated apart, in the same functional on a k-mesh, and lined up by the potential at its inner atoms. They are the bulk material's, and lack a thin layer's confinement, though a monolayer's are those of the lone sheet. A crystal's have r²SCAN's shift from spin–orbit coupling, which nothing else has, and a glass's lie in the tails of its bands. No energy has vibrations or temperature.", "known_errors": "Against 10 measured activation energies of H₂'s reaction with dangling bonds and of the H's loss, with zero-point terms, HSE06 was 0.35 eV off on average (16% of their size). That missed our marks, but beat predicting no change between like cases. The others' mean misses were: HISS 0.36 eV (17%), r²SCAN 0.39 eV (18%). At the Si and Ge of a channel, its barriers counted from H₂ in the gas were on average 0.33 eV too low (21%), and its energies to free an H atom 0.48 eV too high (18%). Some of the measured barriers count from H₂ dissolved in the oxide, which could move that first error by 0.1 eV (6%) either way. Those are all in Si, SiGe, SiC or SiO₂, and no other material's, passivant's or step's energy was checked. r²SCAN's anharmonic X–H stretches were on average 2.6% from 12 measured ones, some of them on free surfaces. That failed our check, as it did no better between like cases than predicting no change. Against 10 measured levels of dangling bonds at Si and SiC under SiO₂, HSE06 was 0.58 eV off on average (28% of the gap). That failed our check, as it did no better between like cases than predicting no change. On Si its +1/0 levels were on average 0.31 eV too low (28%), and its 0/−1 levels 0.13 eV too high (12%). On SiC those of a C adatom over a second-layer C, which may not be the measured centre, were 2.01 eV too high (62%). Against 46 measured levels of main-group defects in bulk crystals, placed in the middle of such stacks' channels, HSE06 gave a value for 43, and was 0.13 eV off on average (7% of the gap). That missed our marks, but beat predicting no change between like cases. Against 24 measured levels of transition metals placed likewise, HSE06 was 0.18 eV off on average (13% of the gap). That passed our check. Against 9 measured levels in insulators, which are less surely assigned, HSE06 gave a value for 7, and was 0.54 eV off on average (8% of the insulator's calculated gap), mostly too low. That missed our marks, but beat predicting no change between like cases. Against 36 measured valence offsets at insulators, HSE06 was 0.73 eV off on average (36% of their size), mostly too low. That missed our marks, but beat predicting no change between like cases. HSE06's isotropic hyperfine couplings were a median of 22% from 9 measured ones. That missed our marks, but beat predicting no change between like cases. This stack's HSE06 barrier for holes from amorphous InGaZnO₄ into amorphous SiO₂, as a mean over its interfaces, is 0.81 eV (51%) under one laboratory's measurement. A 4×4 k-mesh moved r²SCAN's formation energies of seven defects by up to 0.03 eV (about 1%) in a stack on Si that is 12 Å wide, and a Si vacancy's by 0.18 eV (about 5%) in one of 11 Å. The search for forms had one round unless the method says two, and it can miss a lower one, above all in a glass. After one round, a harder search put some charge over 0.1 eV lower in r²SCAN in 18 of 70 random defects, by 0.55 eV on average (19% of those formation energies) and up to 1.3. After two, a third round did so in 8 of 50 others, by 0.47 eV on average (23% of those formation energies) and up to 1.0. A state with fewer than two unpaired electrons had our DFT code's light search for lower electronic states, and its standard one lowered none of 180 such states. In 139 defects, VASP's r²SCAN levels on the same structures differed by 0.02 eV on average (0.8% of the first layer's HSE06 gap). In 73 cases drawn at random, a wider search from another seed found a passivated form over 0.1 eV lower in r²SCAN for 21, by up to 3.44 eV (74% of its binding energy). In 69 cases, VASP's r²SCAN binding energy on the same structures differed by 0.03 eV on average (0.5%).", "notes": ["The lone interstitial: In HSE06's charge +1 it brings the new bonds Zn45–O140 and O225–H246.", "Bare: None of the other charges that were tried gave HSE06 a deep level in that range. This cell can't show a shallow level.", "With the passivant: None of the other charges that were tried gave HSE06 a deep level in that range. This cell can't show a shallow level."], "conventions": "Edges, levels and orbitals count from each functional's own valence edge of amorphous InGaZnO₄, where that layer comes nearest to the bare defect, though a lone interstitial inside that layer counts from the edge at its own place. A built-in field makes that edge vary with depth, which moves any energy that changes the charge. A binding energy is what it takes to remove the passivant, and a reaction energy is negative where passivation gives energy off. An energy at an edge or at mid-gap has the Fermi level there in amorphous InGaZnO₄, and each defect in its lowest held charge. Atoms keep their numbers in the clean stack, added ones follow those, and z runs across the layers. Each near atom is at its periodic image nearest the defect, so a bond may cross the cell's edge. An IAO charge is an atom's charge in our DFT code's intrinsic atomic orbitals.", "band_edges_eV": {"HSE06": {"amorphous InGaZnO₄": {"valence": 0.0, "conduction": 2.62}, "amorphous SiO₂": {"valence": -0.37, "conduction": 7.1}}, "HISS": {"amorphous InGaZnO₄": {"valence": 0.0, "conduction": 3.55}, "amorphous SiO₂": {"valence": -0.5, "conduction": 8.05}}, "TASK": {"amorphous InGaZnO₄": {"valence": 0.0, "conduction": 2.47}, "amorphous SiO₂": {"valence": -0.57, "conduction": 7.93}}, "r²SCAN": {"amorphous InGaZnO₄": {"valence": 0.0, "conduction": 1.51}, "amorphous SiO₂": {"valence": -0.38, "conduction": 5.98}}}, "binding_energy_eV": {"against a free H atom": {"at the valence edge": {"HSE06": 5.17, "HISS": 5.69, "r²SCAN": 4.28}, "at mid-gap": {"HSE06": 3.86, "HISS": 3.92, "r²SCAN": 3.52}, "at the conduction edge": {"HSE06": 2.55, "r²SCAN": 2.77}}}, "effect on the gap of amorphous InGaZnO₄": {"bare, it has the charge +1 across the gap, as a fixed charge or an ionised donor; with the passivant, it has the charge +2 across the gap, as a fixed charge or an ionised donor": ["HSE06", "HISS", "r²SCAN"]}, "lowest_held_charges_as_the_Fermi_level_rises_through_that_gap": {"bare": {"HSE06": ["+1"], "HISS": ["+1"], "TASK": ["+1"], "r²SCAN": ["+1"]}, "passivated": {"HSE06": ["+2"], "HISS": ["+2"], "r²SCAN": ["+2"]}}, "charge_transition_levels_eV": {"bare": "No deep level was found.", "passivated": "No deep level was found."}, "agreement_of_the_functionals": {"spread_of_the_binding_energy_at_mid-gap": "0.40 eV, or 10% of HSE06's binding energy", "all_give_the_reaction_with_the_elements_one_sign": true, "all_give_one_effect_on_the_gap": true}, "bare_at_mid-gap_in_HSE06": [{"charge": "+1", "net_spin_moment_mu_B": 0, "atoms": [{"atom": "Sn246", "bonds_angstrom": {"O61": 1.924, "O130": 1.935, "O123": 1.94, "O72": 1.981}, "bond_angles_degrees": [102.5, 102.6, 105.7, 108.1, 114.8, 122.2], "iao_charge": 1.75}, {"atom": "Zn54", "bonds_angstrom": {"O62": 1.976, "O205": 2.025, "O224": 2.155, "O108": 2.173}, "bond_angles_degrees": [79.4, 100.8, 107.5, 111.3, 115.3, 140.6], "iao_charge": 1.52, "iao_charge_in_the_clean_stack": 1.52}, {"atom": "O61", "bonds_angstrom": {"Ga11": 1.84, "Sn246": 1.924}, "bond_angles_degrees": [127.3], "iao_charge": -0.91, "iao_charge_in_the_clean_stack": -0.92}], "new_bonds_angstrom": {"Zn54–O108": 2.17, "O61–Sn246": 1.92, "O72–Sn246": 1.98, "O123–Sn246": 1.94, "O130–Sn246": 1.93}, "broken_bonds_angstrom": {"Zn54–O61": 2.72}, "largest_move_of_a_host_atom_angstrom": {"within 5 Å": 0.57, "beyond": 0.22}, "included_correction_for_periodic_images_eV": 0.03}], "passivated_in_HSE06": [{"charge": "+2", "net_spin_moment_mu_B": 0, "atoms": [{"atom": "Sn246", "bonds_angstrom": {"O61": 1.921, "O123": 1.922, "O130": 1.935, "O72": 1.981}, "bond_angles_degrees": [104.2, 104.8, 107.0, 108.3, 108.9, 122.7], "iao_charge": 1.74}, {"atom": "H247", "bonds_angstrom": {"O128": 1.007}, "iao_charge": 0.38}, {"atom": "Zn54", "bonds_angstrom": {"O62": 1.964, "O205": 2.035, "O224": 2.088, "O108": 2.114}, "bond_angles_degrees": [81.5, 103.6, 104.8, 114.3, 116.9, 134.8], "iao_charge": 1.52, "iao_charge_in_the_clean_stack": 1.52}, {"atom": "O61", "bonds_angstrom": {"Ga11": 1.846, "Sn246": 1.921}, "bond_angles_degrees": [131.2], "iao_charge": -0.87, "iao_charge_in_the_clean_stack": -0.92}], "new_bonds_angstrom": {"Zn54–O108": 2.11, "O61–Sn246": 1.92, "O72–Sn246": 1.98, "O123–Sn246": 1.92, "O128–H247": 1.01, "O130–Sn246": 1.94}, "broken_bonds_angstrom": {"Zn54–O61": 2.97}, "largest_move_of_a_host_atom_angstrom": {"within 5 Å": 0.67, "beyond": 0.35}, "included_correction_for_periodic_images_eV": 0.12, "near_atoms_angstrom": {"O61": [-0.96, -0.37, -0.07], "Sn246": [0.66, -1.1, 0.66], "H247": [-0.66, 1.1, -0.66], "O130": [1.77, 0.44, 1.04], "O128": [-0.48, 2.03, -1.01], "O72": [1.61, -2.01, -0.83], "Ga11": [-2.63, -0.16, 0.67], "In37": [1.02, 2.88, 0.31], "O123": [0.22, -2.42, 1.98], "O214": [1.82, 1.18, -2.46], "O205": [-3.02, 0.76, -1.23], "O65": [-2.66, 1.36], "Zn56": [1.24, 1.06, 2.97], "Ga16": [0.14, 1.86, -2.87], "Zn54": [-2.18, -0.27, -2.77], "O224": [-0.97, -1.96, -2.93], "O203": [-0.77, -3.54, -0.73], "In32": [-2.79, 2.76, -1.09], "O62": [-1.2, 1.09, -3.81], "O243": [2.85, -1.44, 2.9], "O108": [-4.21, -0.49, -3.32]}}], "hydrogen's_vibrations_in_r²SCAN": {"charge": "+2", "stretches_with_only_that_bond's_atoms_moving_per_cm": [{"bond": "O128–H247", "length_angstrom": 1.015, "with_H": {"harmonic": 2761}, "with_D": {"harmonic": 2010, "anharmonic_fundamental": 1723}}], "harmonic_modes_of_its_H_with_all_other_atoms_held_per_cm": [1147, 1186, 2672], "their_zero_point_energy_eV": {"H": 0.31, "D": 0.219}}, "higher_forms_with_the_passivant": {"charge +2": {"HSE06": [{"eV_higher": 0.1, "net_spin_moment_mu_B": 0, "new_bonds_angstrom": {"Zn54–O108": 2.1, "O61–Sn246": 1.93, "O72–Sn246": 1.98, "O123–Sn246": 1.94, "O130–Sn246": 1.93, "O205–H247": 0.98}, "broken_bonds_angstrom": {"Ga11–O205": 2.87, "Zn54–O61": 3.28}}], "r²SCAN": [{"eV_higher": 0.07, "net_spin_moment_mu_B": 0, "new_bonds_angstrom": {"Zn54–O108": 2.1, "O61–Sn246": 1.95, "O72–Sn246": 1.99, "O123–Sn246": 1.95, "O130–Sn246": 1.95, "O205–H247": 0.99}, "broken_bonds_angstrom": {"Ga11–O205": 2.88, "Zn54–O61": 3.27}}, {"eV_higher": 0.15, "net_spin_moment_mu_B": 0, "new_bonds_angstrom": {"Zn54–O108": 2.09, "O61–Sn246": 1.99, "O61–H247": 1.06, "O72–Sn246": 1.98, "O123–Sn246": 1.91, "O130–Sn246": 1.93}, "broken_bonds_angstrom": {"Zn54–O61": 3.09}}, {"eV_higher": 0.37, "net_spin_moment_mu_B": 0, "new_bonds_angstrom": {"In28–O212": 2.45, "Zn49–O61": 2.2, "Zn54–O108": 2.13, "O61–Sn246": 1.92, "O72–Sn246": 1.96, "O123–Sn246": 2.03, "O123–H247": 0.98, "O130–Sn246": 1.93}, "broken_bonds_angstrom": {"In28–O223": 2.6, "In30–O123": 2.71, "Zn49–O178": 2.44, "Zn54–O61": 2.79}}, {"eV_higher": 0.51, "net_spin_moment_mu_B": 0, "new_bonds_angstrom": {"Ga5–O89": 2.27, "Zn49–O61": 2.03, "Zn52–O179": 2.23, "Zn54–O108": 2.21, "O61–Sn246": 1.95, "O72–Sn246": 1.98, "O123–Sn246": 1.96, "O130–Sn246": 2.07, "O130–H247": 0.98, "O203–Sn246": 2.1}, "broken_bonds_angstrom": {"Ga5–O203": 2.77, "In36–O130": 3.26, "Zn44–O89": 2.99, "Zn49–O178": 2.62, "Zn54–O61": 2.53}}, {"eV_higher": 0.62, "net_spin_moment_mu_B": 0, "new_bonds_angstrom": {"Zn54–O108": 2.15, "O61–Sn246": 1.92, "O72–Sn246": 1.97, "O123–Sn246": 1.93, "O130–Sn246": 2.04, "O130–H247": 1.0}, "broken_bonds_angstrom": {"Zn54–O61": 2.66, "Zn56–O130": 3.02}}, {"eV_higher": 1.4, "net_spin_moment_mu_B": 0, "new_bonds_angstrom": {"Zn49–O61": 2.17, "Zn54–O108": 2.1, "O61–Sn246": 1.94, "O72–Sn246": 2.12, "O72–H247": 0.99, "O123–Sn246": 1.92, "O130–Sn246": 1.94}, "broken_bonds_angstrom": {"Zn49–O178": 2.55, "Zn50–O114": 2.49, "Zn54–O61": 2.77}}]}}, "charges_tried_and_not_held_with_the_passivant": {"HSE06": {"+1": "an electron lay in the stack's own empty states, wholly or in part"}, "r²SCAN": {"+1": "an electron lay in the stack's own empty states, wholly or in part"}}, "run_times": ["r²SCAN relaxation in our DFT code, 67 runs (245 to 246 atoms): 71 to 609 s each on 16 vCPUs (AMD EPYC, Intel Xeon).", "search of the defect's forms with the learned potential PET-MAD, 6 runs (245 to 246 atoms): 263 to 546 s each on 16 vCPUs (AMD EPYC, Intel Xeon).", "r²SCAN single point with a search for lower states in our DFT code, 8 runs (245 to 246 atoms): 120 to 481 s each on 16 vCPUs (AMD EPYC, Intel Xeon).", "r²SCAN rough single points on the proposed forms in our DFT code, 15 runs (245 to 246 atoms): 73 to 211 s each on 16 vCPUs (AMD EPYC, Intel Xeon).", "relaxations with a learned potential, and not DFT, 12 runs (245 to 246 atoms): 8 to 21 s each on one shared H100.", "HSE06 relaxation in our DFT code, 7 runs (245 to 246 atoms): 16 to 69 s each on one H200.", "HSE06 single point with a search for lower states in our DFT code, 4 runs (245 to 246 atoms): 33 to 41 s each on one H200.", "HSE06 relaxation in our DFT code, 4 runs (245 to 246 atoms): 404 to 1,465 s each on 16 vCPUs (AMD EPYC, Intel Xeon).", "HISS single point with a search for lower states in our DFT code, 3 runs (245 to 246 atoms): 61 to 76 s each on one H200.", "TASK single point with a search for lower states in our DFT code, 2 runs (245 atoms): 119 to 198 s each on 16 vCPUs (AMD EPYC, Intel Xeon).", "r²SCAN displacements of hydrogen in our DFT code (246 atoms): 744 s on 16 vCPUs (Intel Xeon).", "HSE06 relaxation in our DFT code (246 atoms): 61 s on one H100.", "HSE06 single point with a search for lower states in our DFT code (246 atoms): 37 s on one H100."]}